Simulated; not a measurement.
{"formula": "PtAgAu4", "space_group": "Cmc2_1", "property": "orbital make-up of the electronic states", "method": {"name": "r²SCAN, with Löwdin's projections of the states", "program": "our DFT code", "known_error": "In our tests on 61 crystals, our DFT code and VASP agreed within 0.05 eV on a centre and 1 point on a share nine times in ten, but another choice of orbitals often changes a share by 10 to 60% of itself, and typically moves a centre by 0.1 eV, or by 0.3 for an early metal's d and 0.7 for a metal's p."}, "notes": ["Our DFT code projects the states on free atoms' orbitals, made orthogonal by Löwdin's method, and our own script averages over energy, so counts and shares are approximate.", "A shell's centre is the mean energy of the middle 80% of its filled states, over all its element's atoms, and its marks are the means around their 10% and 90% points. Its count includes its share of the bonds, so a formally empty shell has one too.", "Energies are from the Fermi level, and states are counted down to −12 eV. A shell may have gaps between its marks, so its centre is a mean and needn't be a level. Weight in a distant band can pull a mark far out, and the centre too.", "Densities of states are of both spins, and are converged to about 5%, except beside narrow peaks and in dips. Those at the Fermi level are averaged over about 0.1 eV, so beside a steep edge they take in its tail.", "These states are calculated without spin–orbit coupling, which would split Au 5d and Pt 5d."], "caution": "Some of these results are doubtful; see the notes after them.", "values": {"filled_shells": {"Pt 5d": {"electrons_per_atom": 9.2, "centre_eV": -2.46, "lower_mark_eV": -5.4, "upper_mark_eV": -0.8}, "Ag 4d": {"electrons_per_atom": 9.9, "centre_eV": -4.52, "lower_mark_eV": -6.1, "upper_mark_eV": -2.6}, "Au 5d": {"electrons_per_atom": 9.8, "centre_eV": -4.26, "lower_mark_eV": -6.3, "upper_mark_eV": -2.1}}, "states_at_the_fermi_level_per_eV_per_atom": 0.33, "mean_states_per_eV_per_atom_in_ranges_from_the_fermi_level": {"−1.5 to 0 eV": 0.67, "−0.3 to 0 eV": 0.33, "0 to 0.3 eV": 0.32, "0 to 1.5 eV": 0.28}, "shares_at_the_fermi_level_percent": {"Pt 5d": 25, "Au 5d": 21, "Ag 4d": 3, "the rest": 52}, "states_at_the_fermi_level_per_eV_per_atom_of_its_element": {"Pt 5d": 0.5, "Ag 4d": 0.053, "Au 5d": 0.1}}, "structure": {"cell": {"a": 2.866, "b": 14.916, "c": 9.579}, "sites": [["Pt", "4a", 0, 0.1649, 0], ["Ag", "4a", 0, 0.2783, 0.2517], ["Au", "4a", 0, 0.0573, 0.7504], ["Au", "4a", 0, 0.171, 0.4992], ["Au", "4a", 0, 0.3874, 0.745], ["Au", "4a", 0, 0.4988, 0.9988]], "relaxed_in": "r²SCAN", "starting_structure": "a calculated one from the Alexandria database"}, "ground_state": {"method": "r²SCAN", "program": "our DFT code", "energy_above_hull_meV_per_atom": 25, "magnetic_order": "none"}, "notes_on_the_results": {"notes": ["Within 1.5 eV of the Fermi level the density of states, per eV and atom and averaged over about 0.1 eV, is highest (1.58) at −1.45 eV. Within 1.5 eV of the Fermi level it is lowest (0.25) at +1.00 eV.", "The rest of the states lies in shells that aren't named, such as most elements' outer s, or in no orbital, as between the atoms. At the Fermi level it is so large that the named shells are a poor description. Most metals' empty p shells aren't projected on, so their neighbours' counts and shares take in part of that weight."]}, "run_times": {"this_property": ["Our DFT code, r²SCAN single point with density of states (12 atoms, 676 k-points, 3,703-point k-mesh for the density of states): 98 s on 16 vCPUs (AMD EPYC)."]}}